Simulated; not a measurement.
{"material": "amorphous Sn₄₇Zn₃₀Zr₂₃ oxide", "nominal_atomic_percent": {"O": 62.96, "Sn": 17.41, "Zn": 11.11, "Zr": 8.52}, "how_its_cells_were_made": "The learned potential PET-MAD-S 1.6 cooled 6 melts of about 99 atoms (starting temperature 3800 to 4300 K) at 84 to 94 K/ps, with its pressure corrected to DFT's, to 45% of their starting temperature, and then to 300 K in a few ps. VASP, in r²SCAN+rVV10 without spin, then relaxed each glass's atoms and volume at 0 K. Springs kept the hot anions from pairing. So fast a quench leaves more disorder than a real glass has, and the composition may really crystallise or unmix.", "cells": 6, "density": {"method": "The volume that VASP's r²SCAN+rVV10 gave after the learned potential's quench.", "known_error": "It was 4% from the measured density (root mean square) in 45 oxide glasses and dense films.", "g_per_cm3": 6.1}, "thermal_conductivity": {"method": "Calculated by the harmonic theory of Allen and Feldman, in r²SCAN+rVV10 without spin, by our plane-wave PAW DFT code. That relaxed each cell's atoms again at its volume, to 0.003 eV/Å, and found its force constants by perturbation theory, at 500 eV and Γ. They were interpolated to 4×4×4 wavevectors, with the long-ranged forces of the Born charges. A mode's diffusivity sums its couplings to the others by the heat flux, and we gave that sum's delta function a Gaussian's standard deviation of 1 to 1.1 meV, which is four spacings of the lower half of the modes. The modes have Bose–Einstein statistics, and the structure is frozen at every temperature. Anharmonicity, the long free paths of sound waves, any electrons' heat and a film's interfaces are left out.", "known_error": "It usually reads low, and it failed its check on films. For about 55 bulk oxide glasses at room temperature, it gave a median 0.8 of the measured value, and 0.65 to 1.1 for eight in ten. About a quarter of those were measured as diffusivities, which we multiplied by our own heat capacities. For 19 oxide and nitride films the median was 0.8 too, but that range was 0.5 to 1.6, and it predicted the changes between one laboratory's films no better than assuming none. In–Zn and In–Ga–Zn oxides read 0.45 to 0.75, and no oxide of Hf or Zr could be checked. Other temperatures are nearly unchecked, and the cold values can be much lower still, as Si₃N₄'s was at 100 K.", "numerical_tests": "In tests on three to fourteen oxide cells each, other k-points, a higher cutoff or HSE06 moved the value at 300 K by under 2%. Twice the atoms moved Al₂O₃'s by 2%, and SiO₂'s by −1 ± 8%. VASP's force constants, with our own sum, agreed within 3% in two cells.", "cautions": ["Some of these results are doubtful; see the notes after them."], "at_300_k_w_per_m_k": 0.885, "its_standard_error_over_the_cells": 0.01, "by_cell_at_300_k_w_per_m_k": {"1": 0.916, "2": 0.828, "3": 0.889, "4": 0.887, "5": 0.924, "6": 0.866}, "thermal_diffusivity_at_300_k_mm2_per_s": 0.346, "by_temperature_w_per_m_k": {"100 K": 0.464, "150 K": 0.63, "200 K": 0.747, "250 K": 0.828, "300 K": 0.885, "400 K": 0.954, "500 K": 0.992, "600 K": 1.02}, "notes_on_the_results": {"cautions": ["In cell 4, the Bragg reflections are near or over our limit for a glass, so there may be some crystalline order."]}}, "minimum_thermal_conductivity": {"method": "Cahill and Pohl's formula, for comparison, with the speeds of sound from Voigt's averages of VASP's r²SCAN+rVV10 elastic constants. For those a learned potential proposed how the ions follow a strain.", "known_error": "For about 75 oxides and nitrides, the value at 300 K was a median 1.0 times the measured one, and 0.7 to 1.6 for eight in ten. Such cells' Young's moduli average about a fifth under the measured ones, so the speeds are probably a tenth low.", "longitudinal_and_transverse_speeds_km_per_s": [5.43, 2.76], "at_300_k_w_per_m_k": 1.0, "at_high_temperature_w_per_m_k": 1.1}, "thermodynamics": {"method": "Our harmonic sums over the same r²SCAN+rVV10 modes of our DFT code, at constant volume.", "known_error": "They weren't checked against measurements. They leave out anharmonicity, expansion, the glass transition and the configurational entropy.", "heat_capacity_j_per_g_k": {"100 K": 0.177, "150 K": 0.265, "200 K": 0.333, "250 K": 0.383, "300 K": 0.419, "400 K": 0.464, "500 K": 0.49, "600 K": 0.505}, "vibrational_entropy_at_300_k_j_per_k_and_mole_of_atoms": 20.3, "zero_point_energy_mev_per_atom": 65.8}, "vibrations": {"method": "Our sums over the same harmonic r²SCAN+rVV10 modes and Allen–Feldman diffusivities of our DFT code, with the cells pooled. A participation ratio is 1 where all atoms share a mode's energy equally.", "known_error": "They weren't checked against measurements. In four cells of various glasses, VASP's wavenumbers agreed within about 5 cm⁻¹ (root mean square). So small a cell describes the lowest band poorly, and overstates a localised mode's participation ratio.", "columns": ["per cent of the modes", "their mean diffusivity in mm²/s", "per cent of the conductivity at 300 K", "their mean participation ratio at Γ", "per cent of the infrared intensity at Γ, by the Born charges of every cell"], "by_wavenumber_per_cm": {"0 to 50": [1.3, 1.162, 5.4, 0.21, 0.1], "50 to 100": [7.4, 0.509, 13.9, 0.26, 0.9], "100 to 150": [10.7, 0.435, 17.0, 0.32, 1.9], "150 to 200": [9.8, 0.406, 14.1, 0.39, 3.8], "200 to 250": [9.4, 0.352, 11.3, 0.4, 7.3], "250 to 300": [8.6, 0.291, 8.2, 0.4, 8.6], "300 to 350": [6.7, 0.247, 5.1, 0.36, 9.3], "350 to 400": [6.2, 0.238, 4.3, 0.3, 13.3], "400 to 450": [6.6, 0.255, 4.5, 0.28, 14.2], "450 to 500": [6.5, 0.271, 4.3, 0.3, 11.5], "500 to 550": [6.0, 0.274, 3.8, 0.28, 9.0], "550 to 600": [5.4, 0.267, 3.0, 0.26, 7.2], "600 to 650": [5.0, 0.247, 2.3, 0.22, 4.8], "650 to 700": [4.6, 0.217, 1.7, 0.19, 4.1], "700 to 750": [3.3, 0.151, 0.8, 0.14, 2.0], "750 to 800": [1.9, 0.071, 0.2, 0.07, 1.3], "800 to 850": [0.4, 0.027, 0.0, 0.03, 0.5], "850 to 900": [0.2, 0.038, 0.0, 0.02, 0.4]}}, "dielectric_response": {"method": "Perturbation theory in r²SCAN+rVV10 by our DFT code, on a shifted 2×2×2 mesh, with the ions' part from the harmonic modes at Γ. One soft mode can dominate that part in a cell, so these are medians over every cell.", "known_error": "These weren't themselves checked against measurements. In 356 oxide cells both constants were a median 2% above those of a method in VASP, whose static constant erred by about 25% against measured oxides. That one was 1.6 to 1.8 times too high for five of nine films with much La or Zr, and only 0.4 to 0.6 of the four highest measured constants, those of Nb₂O₅, SrTa₂O₆, LaLuO₃ and a bismuth borate.", "electronic_dielectric_constant": 4.32, "static_dielectric_constant": 16.1, "mean_born_charges_e": {"O": -2.21, "Sn": 4.12, "Zn": 2.26, "Zr": 5.0}}, "run_times": ["r²SCAN+rVV10 relaxation, perturbation theory with a field and Allen–Feldman sums in our DFT code, 6 runs (97 to 100 atoms): 529 to 721 s each on 16 vCPUs (AMD EPYC, Intel Xeon)."]}